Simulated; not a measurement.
{"formula": "CuMnO2", "space_group": "C2/m", "property": "relaxed structure and ground state", "method": {"name": "PBE+U (U = 3.9 eV on Mn)", "program": "dft", "in_general": "The crystal is relaxed with density functional theory in a plane-wave PAW code, using PBE+U, with spin. That is PBE, a GGA functional, with Dudarev's U of 2.4 eV on V, 2.8 eV on Cr, 3.9 eV on Mn, 3.5 eV on Fe, 3.32 eV on Co, 6.2 eV on Ni, 4.38 eV on Mo and 6.2 eV on W. DFT starts from a learned potential's guess (PET-MAD or PET-OMat) where that lies near the starting structure, and from the starting structure too where the guess goes far. A few collinear magnetic orders are tried wherever a moment survives, and the relaxation keeps the starting symmetry unless such an order, or an order of the orbitals, lowers it. All this is at 0 K, for perfectly ordered crystals, without zero-point energy, spin–orbit coupling or long-range dispersion forces. Each U acts on the metal's d orbitals, made orthogonal to its neighbours' orbitals. The values are those that Wang et al. use (2021, Sci. Rep. 11, 15496), but we refitted V's, Cr's and Fe's to measured enthalpies, since theirs act on other orbitals and are too strong on these. With a U the d electrons can settle in several states, so the DFT code searches for the lowest within the cell. Where its orbitals have less symmetry than the crystal, the atoms are free to follow.", "caveats": ["The reference energies of O₂, F₂, Cl₂ and each metal with a U, and most values of U, were fitted to measured formation enthalpies, which may have included this crystal's."]}, "caution": "Some of these results are doubtful; see the notes after them.", "values": {"volume_Å3_per_atom": 12.19, "density_g_per_cm3": 5.12, "formation_energy_eV_per_atom": -1.471, "band_gap_eV": 0.47, "least_direct_gap_eV": 0.83, "magnetic_order": "antiferromagnetic", "net_spin_moment_μB_per_formula_unit": 0.0, "largest_atomic_spin_moment_μB": 3.48}, "structure": {"cell": {"a": 5.771, "b": 2.95, "c": 5.903, "beta": 103.9}, "sites": [["Cu", "2a", 0, 0, 0], ["Mn", "2d", 0, 0.5, 0.5], ["O", "4i", 0.0946, 0, 0.3196]], "relaxed_in": "PBE+U (U = 3.9 eV on Mn)", "starting_structure": "a calculated one from the Materials Project", "before_relaxation": {"space_group": "C2/m", "cell": {"a": 5.575, "b": 2.893, "c": 5.875, "beta": 103.97}, "sites": [["Cu", "2a", 0, 0, 0], ["Mn", "2d", 0, 0.5, 0.5], ["O", "4i", 0.095, 0, 0.32]]}}, "notes_on_the_results": {"notes": ["Relaxed CuMnO₂: space group C2/m, 4 atoms in the primitive cell, 12.19 Å³ per atom, 5.12 g/cm³", "Neighbours: Cu has 2 O at 1.83 Å (180° apart). Mn has 6 O (4 at 1.97 and 2 at 2.33 Å) [MnO₆ octahedron, uneven bonds, angles 82 to 98°]. O has 1 Cu at 1.83 Å and 3 Mn (2 at 1.97 and 1 at 2.33 Å). The shortest Cu–Cu distance is 2.95 Å, Mn–Mn 2.95 Å and Cu–Mn 3.30 Å.", "Formation energy: −1.471 eV per atom, from fcc Cu (space group Fm-3m), Mn's fitted energy and O₂'s fitted energy.", "Magnetism: antiferromagnetic, with no net moment. Spins are opposed in all of the Mn–Mn pairs at 2.95 Å and in half at 3.24 Å. The spins form alternating (110) layers, 2.6 Å apart. The moments within atomic spheres, whose radii are about 0.4 of each atom's shortest bond and so grow with it, are Mn ±3.48 μB.", "This is the lowest state found from ten collinear starts. On the structure relaxed from parallel spins, rougher runs with fewer k-points give the states these energies in meV per Mn, by the share of Mn–Mn pairs that are opposed: this order (all at 2.98 Å, all at 5.76 Å and none at 5.89 Å), −5.8; all at 2.98 Å, all at 5.76 Å and half at 5.89 Å, −5.2; all at 2.98 Å, all at 5.76 Å and all at 5.89 Å, −4.1; all at 2.98 Å, none at 5.76 Å and none at 5.89 Å, −3.7; parallel, 0. With each relaxed and with the full k-points, this state lies 9.3 meV per Mn below parallel spins. The list leaves out further states, from −0.9 up.", "This order strains the crystal by up to 0.3%, which is averaged out in the structure above.", "Occupations of the d shells' natural orbitals, out of 1 for each spin, with U = 3.9 eV on Mn: Mn, majority 1.00 × 3, 0.98, 0.56 and minority 0.23, 0.13, 0.07, 0.06, 0.05.", "These electrons may settle in several states, and this is the lowest that a search found in this cell.", "Band gap (PBE+U): 0.47 eV, indirect. The least direct gap is 0.83 eV. That is in the zone of the magnetic cell, which is twice as large as the crystal's primitive cell and folds its bands."]}, "run_times": {"this_calculation": ["PBE+U single point, 22 runs (spin-polarised): from 4 s (8 atoms, 60 k-points, light settings) to 12 s (4 atoms, 960 k-points) on 4 vCPUs (AMD EPYC), summing to 2.6 min.", "PBE+U single point, 2 runs (spin-polarised): 7 s (16 atoms, 96 k-points, light settings) and 13 s (8 atoms, 400 k-points) on 16 vCPUs.", "PBE+U search for the lowest filling of the orbitals, 2 runs (spin-polarised, light settings): 2 s (4 atoms, 50 k-points) and 2 s (8 atoms, 32 k-points) on 4 vCPUs (AMD EPYC).", "PBE+U relaxation (4 atoms, 384 k-points, spin-polarised, 6 steps): 13 s on 4 vCPUs (AMD EPYC).", "PBE+U relaxation (8 atoms, 192 k-points, spin-polarised, 6 steps): 13 s on 16 vCPUs (Intel Xeon).", "PBE+U single point with band energies, 3 runs (8 atoms, 400 k-points, spin-polarised): from 9 s (bands at 30 k-points) to 23 s (bands at 646 k-points) on 16 vCPUs, summing to 43 s.", "Together these used 32 vCPU-minutes."]}}